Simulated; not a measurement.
{"formula": "BaF3", "space_group": "R-3m", "property": "magnetic ground state among collinear orders", "method": {"name": "r²SCAN", "program": "dft", "known_error": "On insulators without a U in our tests, it told rightly whether a magnet has a net moment or is an antiferromagnet in 124 of 135, missed measured ordered moments by 0.4 μB on average, and gave an order to 9 of 22 that really have none. Its competing phases and elements may have used any of our builds. Put on one zero, their energies agreed within 0.13 meV per atom in nine of ten, but about one magnetic run in fifty ended in another state."}, "notes": ["The moments are spins alone, and a site's is that within a sphere whose radius is about 0.4 of its atom's shortest bond.", "A label such as F1 counts that element's sites, in the structure's order.", "Where the moments lie on non-metals, the gap in r²SCAN can be far narrower than a hybrid functional's."], "caution": "Some of these results are doubtful; see the notes after them.", "structure": {"cell": {"a": 4.618, "c": 9.786}, "sites": [["Ba", "3a", 0, 0, 0], ["F", "3b", 0, 0, 0.5], ["F", "6c", 0, 0, 0.2732]], "relaxed_in": "r²SCAN", "starting_structure": "a calculated one from the Materials Project"}, "values": {"magnetic_order": "antiferromagnetic", "kind_of_order_is_decided_in_this_method": false, "net_moment_μB_per_formula_unit": 0.0, "site_moments_μB": {"F1": [0.6, -0.6], "F2": [0.2, -0.2]}, "list_of_orders_from_another_structure_or_filling": [{"order": "the ground state's order (spins opposed in half of the F1–F1 pairs at 4.42 Å)", "energy_meV_per_magnetic_atom": -2.5}, {"order": "parallel spins", "energy_meV_per_magnetic_atom": 0}, {"order": "spins opposed in 2/3 of the F1–F1 pairs at 4.42 Å", "energy_meV_per_magnetic_atom": 22}]}, "ground_state": {"method": "r²SCAN", "program": "dft", "energy_above_hull_meV_per_atom": 13}, "notes_on_the_results": {"notes": ["By their coarse meshes of k-points, the list's energies can be several meV off.", "The runs in the list of orders had another structure, spin state or filling of the orbitals than the ground state, so their energies don't measure the coupling of its spins.", "The crystal's relaxation began in space group I4/mmm with 4 atoms in the primitive cell, and didn't keep that symmetry.", "The magnetic order is undecided, since the lowest states are too close to rank with confidence. One of them has a net moment of 1.0 μB per formula unit, and the values are for another. Spins are opposed in 1/3 of the F1–F1 pairs at 4.21 Å and in 2/3 at 4.62 Å. The spins form alternating (101) layers, 3.7 Å apart.", "This is the lowest state found from 16 collinear starts. The list's distances and energies, per magnetic atom, are from rougher runs with fewer k-points, on one structure from earlier in the search, far from the final one. With the two compared states relaxed and with the full k-points, this state lies 0.4 meV per magnetic atom below parallel spins. The gap depends on the order: in r²SCAN and on the same k-points, another state, with a net moment of 1.0 μB per formula unit, has a gap that is 0.25 eV narrower. In the list, the states at 0 and +22 are metals. The atoms that count as magnetic here are 1/3 of the F.", "Parallel spins gain 315 meV per magnetic atom by a distortion that changes the crystal's symmetry, to which an opposed order led, and the comparison allows for that."]}}